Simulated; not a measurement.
{"formula": "C6H13InO3", "space_group": "P1", "property": "electric field gradients and quadrupole couplings", "method": {"name": "r²SCAN+rVV10", "program": "dft", "known_error": "In our tests on 74 crystals, 83 quadrupole couplings of various elements lay typically 10% from the measured ones, and within 25% four times in five, though small ones can be far off."}, "notes": ["The gradients are for atoms at rest. Vzz is the tensor's principal value of largest size. A coupling is the size of eQVzz/h, for the isotope's tabulated quadrupole moment Q (Stone, IAEA, INDC(NDS)-0833, 2021). A site's number counts its element's sites in the structure's order.", "Spin–orbit coupling is left out, which can move the gradients at and beside In. In our tests it moved some heavy elements' by next to nothing, and Bi's in Bi₂Se₃ by over half.", "Our tests had no ²H. Where water or a CH₃, NH₃ or NH₄ group turns, a measured coupling is an average, and can be far smaller.", "The remaining notes are on the crystal's structure and ground state.", "In a crystal of molecules, the gap in r²SCAN+rVV10 was typically 35 to 45% narrower than by G₀W₀ in our tests."], "caution": "Some of these results are doubtful; see the notes after them.", "values": {"sites": {"In1": {"Vzz_1e21_V_per_m2": -38.5, "asymmetry": 0.47, "Vzz_axis": "at 17° to its shortest bond (to C)", "isotope": "115In", "quadrupole_coupling_size_MHz": 718, "highest_NQR_line_MHz": 118}, "In2": {"Vzz_1e21_V_per_m2": -37.6, "asymmetry": 0.44, "Vzz_axis": "at 19° to its shortest bond (to C)", "isotope": "115In", "quadrupole_coupling_size_MHz": 702, "highest_NQR_line_MHz": 115}, "H1": {"Vzz_1e21_V_per_m2": 2.83, "asymmetry": 0.02, "isotope": "2H", "quadrupole_coupling_size_MHz": 0.196, "highest_NQR_line_MHz": 0.148}, "H2": {"Vzz_1e21_V_per_m2": 2.96, "asymmetry": 0.04, "isotope": "2H", "quadrupole_coupling_size_MHz": 0.204, "highest_NQR_line_MHz": 0.156}, "H3": {"Vzz_1e21_V_per_m2": 2.83, "asymmetry": 0.03, "isotope": "2H", "quadrupole_coupling_size_MHz": 0.195, "highest_NQR_line_MHz": 0.148}, "H4": {"Vzz_1e21_V_per_m2": 2.9, "asymmetry": 0.05, "isotope": "2H", "quadrupole_coupling_size_MHz": 0.2, "highest_NQR_line_MHz": 0.153}, "H5": {"Vzz_1e21_V_per_m2": 2.84, "asymmetry": 0.03, "isotope": "2H", "quadrupole_coupling_size_MHz": 0.196, "highest_NQR_line_MHz": 0.149}, "H6": {"Vzz_1e21_V_per_m2": 2.8, "asymmetry": 0.03, "isotope": "2H", "quadrupole_coupling_size_MHz": 0.194, "highest_NQR_line_MHz": 0.147}, "H7": {"Vzz_1e21_V_per_m2": 2.97, "asymmetry": 0.04, "isotope": "2H", "quadrupole_coupling_size_MHz": 0.205, "highest_NQR_line_MHz": 0.156}, "H8": {"Vzz_1e21_V_per_m2": 2.47, "asymmetry": 0.04, "isotope": "2H", "quadrupole_coupling_size_MHz": 0.171, "highest_NQR_line_MHz": 0.13}, "H9": {"Vzz_1e21_V_per_m2": 2.83, "asymmetry": 0.02, "isotope": "2H", "quadrupole_coupling_size_MHz": 0.196, "highest_NQR_line_MHz": 0.148}, "H10": {"Vzz_1e21_V_per_m2": 2.97, "asymmetry": 0.04, "isotope": "2H", "quadrupole_coupling_size_MHz": 0.206, "highest_NQR_line_MHz": 0.156}, "H11": {"Vzz_1e21_V_per_m2": 2.95, "asymmetry": 0.04, "isotope": "2H", "quadrupole_coupling_size_MHz": 0.204, "highest_NQR_line_MHz": 0.155}, "H12": {"Vzz_1e21_V_per_m2": 2.9, "asymmetry": 0.05, "isotope": "2H", "quadrupole_coupling_size_MHz": 0.2, "highest_NQR_line_MHz": 0.152}, "H13": {"Vzz_1e21_V_per_m2": 2.52, "asymmetry": 0.05, "isotope": "2H", "quadrupole_coupling_size_MHz": 0.174, "highest_NQR_line_MHz": 0.133}, "H14": {"Vzz_1e21_V_per_m2": 2.94, "asymmetry": 0.04, "isotope": "2H", "quadrupole_coupling_size_MHz": 0.203, "highest_NQR_line_MHz": 0.154}, "H15": {"Vzz_1e21_V_per_m2": 2.92, "asymmetry": 0.04, "isotope": "2H", "quadrupole_coupling_size_MHz": 0.202, "highest_NQR_line_MHz": 0.153}, "H16": {"Vzz_1e21_V_per_m2": 2.77, "asymmetry": 0.1, "isotope": "2H", "quadrupole_coupling_size_MHz": 0.191, "highest_NQR_line_MHz": 0.148}, "H17": {"Vzz_1e21_V_per_m2": 2.8, "asymmetry": 0.1, "isotope": "2H", "quadrupole_coupling_size_MHz": 0.193, "highest_NQR_line_MHz": 0.15}, "H18": {"Vzz_1e21_V_per_m2": 2.73, "asymmetry": 0.1, "isotope": "2H", "quadrupole_coupling_size_MHz": 0.189, "highest_NQR_line_MHz": 0.146}, "H19": {"Vzz_1e21_V_per_m2": 2.88, "asymmetry": 0.04, "isotope": "2H", "quadrupole_coupling_size_MHz": 0.199, "highest_NQR_line_MHz": 0.151}, "H20": {"Vzz_1e21_V_per_m2": 2.87, "asymmetry": 0.05, "isotope": "2H", "quadrupole_coupling_size_MHz": 0.198, "highest_NQR_line_MHz": 0.151}, "H21": {"Vzz_1e21_V_per_m2": 2.72, "asymmetry": 0.1, "isotope": "2H", "quadrupole_coupling_size_MHz": 0.188, "highest_NQR_line_MHz": 0.146}, "H22": {"Vzz_1e21_V_per_m2": 2.8, "asymmetry": 0.09, "isotope": "2H", "quadrupole_coupling_size_MHz": 0.194, "highest_NQR_line_MHz": 0.15}, "H23": {"Vzz_1e21_V_per_m2": 2.94, "asymmetry": 0.05, "isotope": "2H", "quadrupole_coupling_size_MHz": 0.203, "highest_NQR_line_MHz": 0.155}, "H24": {"Vzz_1e21_V_per_m2": 2.93, "asymmetry": 0.04, "isotope": "2H", "quadrupole_coupling_size_MHz": 0.202, "highest_NQR_line_MHz": 0.154}, "H25": {"Vzz_1e21_V_per_m2": 2.76, "asymmetry": 0.1, "isotope": "2H", "quadrupole_coupling_size_MHz": 0.191, "highest_NQR_line_MHz": 0.148}, "H26": {"Vzz_1e21_V_per_m2": 2.79, "asymmetry": 0.02, "isotope": "2H", "quadrupole_coupling_size_MHz": 0.193, "highest_NQR_line_MHz": 0.146}, "C1": {"Vzz_1e21_V_per_m2": 0.78, "asymmetry": 0.37}, "C2": {"Vzz_1e21_V_per_m2": 2.24, "asymmetry": 0.41}, "C3": {"Vzz_1e21_V_per_m2": -0.64, "asymmetry": 0.12}, "C4": {"Vzz_1e21_V_per_m2": 0.75, "asymmetry": 0.18}, "C5": {"Vzz_1e21_V_per_m2": -0.55, "asymmetry": 0.08}, "C6": {"Vzz_1e21_V_per_m2": 2.32, "asymmetry": 0.47}, "C7": {"Vzz_1e21_V_per_m2": 3.94, "asymmetry": 1.0}, "C8": {"Vzz_1e21_V_per_m2": -0.6, "asymmetry": 0.48}, "C9": {"Vzz_1e21_V_per_m2": 5.18, "asymmetry": 0.1}, "C10": {"Vzz_1e21_V_per_m2": 5.23, "asymmetry": 0.11}, "C11": {"Vzz_1e21_V_per_m2": -0.46, "asymmetry": 0.66}, "C12": {"Vzz_1e21_V_per_m2": 3.89, "asymmetry": 1.0}, "O1": {"Vzz_1e21_V_per_m2": 16.1, "asymmetry": 0.51, "isotope": "17O", "quadrupole_coupling_size_MHz": 9.98, "highest_NQR_line_MHz": 2.86}, "O2": {"Vzz_1e21_V_per_m2": 16.2, "asymmetry": 0.58, "isotope": "17O", "quadrupole_coupling_size_MHz": 10.0, "highest_NQR_line_MHz": 2.84}, "O3": {"Vzz_1e21_V_per_m2": -13.0, "asymmetry": 0.16, "isotope": "17O", "quadrupole_coupling_size_MHz": 8.04, "highest_NQR_line_MHz": 2.4}, "O4": {"Vzz_1e21_V_per_m2": 15.4, "asymmetry": 0.34, "isotope": "17O", "quadrupole_coupling_size_MHz": 9.54, "highest_NQR_line_MHz": 2.8}, "O5": {"Vzz_1e21_V_per_m2": 15.5, "asymmetry": 0.32, "isotope": "17O", "quadrupole_coupling_size_MHz": 9.57, "highest_NQR_line_MHz": 2.82}, "O6": {"Vzz_1e21_V_per_m2": -13.0, "asymmetry": 0.16, "isotope": "17O", "quadrupole_coupling_size_MHz": 8.07, "highest_NQR_line_MHz": 2.41}}}, "structure": {"cell": {"a": 6.816, "b": 8.038, "c": 8.279, "alpha": 76.13, "beta": 84.44, "gamma": 86.77}, "sites": [["In", "1a", -0.0057, 0.005, 0.0008], ["In", "1a", 0.2885, 0.7656, 0.7551], ["H", "1a", 0.0224, 0.1822, 0.3476], ["H", "1a", 0.0279, 0.6312, 0.5945], ["H", "1a", 0.0107, 0.6576, 0.3079], ["H", "1a", -0.0184, 0.5576, 0.8133], ["H", "1a", 0.0363, 0.4974, 0.1933], ["H", "1a", 0.163, -0.006, 0.4256], ["H", "1a", 0.1392, 0.3131, 0.0259], ["H", "1a", 0.1682, 0.2022, 0.6014], ["H", "1a", 0.1725, 0.4783, 0.3697], ["H", "1a", 0.1723, 0.4576, 0.7051], ["H", "1a", 0.2811, 0.1376, 0.1358], ["H", "1a", 0.3134, 0.2006, 0.9153], ["H", "1a", 0.3608, 0.7335, 0.2242], ["H", "1a", 0.5542, 0.9326, 0.5041], ["H", "1a", 0.5122, 0.0463, 0.664], ["H", "1a", 0.5091, 0.3884, 0.6203], ["H", "1a", 0.6204, 0.5523, 0.4568], ["H", "1a", 0.5938, 0.2477, 0.0756], ["H", "1a", 0.604, 0.9366, 0.0476], ["H", "1a", 0.673, 0.8625, 0.692], ["H", "1a", 0.6857, 0.5199, 0.6683], ["H", "1a", 0.6921, 0.2234, 0.2745], ["H", "1a", 0.7014, 0.87, 0.2458], ["H", "1a", 0.7483, 0.7429, 0.0971], ["H", "1a", 0.7839, 0.3815, 0.0949], ["H", "1a", 0.9018, 0.9915, 0.4571], ["C", "1a", 0.0298, 0.0692, 0.4505], ["C", "1a", 0.0404, 0.1183, 0.616], ["C", "1a", 0.0973, 0.5798, 0.7102], ["C", "1a", 0.1154, 0.568, 0.2625], ["C", "1a", 0.2047, 0.1869, 0.0234], ["C", "1a", 0.2806, 0.6679, 0.1487], ["C", "1a", 0.4339, 0.5464, 0.0886], ["C", "1a", 0.5371, 0.9189, 0.6391], ["C", "1a", 0.6425, 0.4596, 0.5733], ["C", "1a", 0.6551, 0.3122, 0.1596], ["C", "1a", 0.7299, 0.874, 0.1129], ["C", "1a", 0.8654, 0.2302, 0.6608], ["O", "1a", 0.0565, 0.9754, 0.7471], ["O", "1a", 0.2122, 0.7838, 0.0119], ["O", "1a", 0.4847, 0.5547, 0.9414], ["O", "1a", 0.5092, 0.4311, 0.2112], ["O", "1a", 0.7991, 0.3435, 0.5321], ["O", "1a", 0.7972, 0.219, 0.8047]], "relaxed_in": "r²SCAN+rVV10", "starting_structure": "a measured one from the Crystallography Open Database"}, "ground_state": {"method": "r²SCAN+rVV10", "program": "dft", "energy_above_hull_meV_per_atom": 198, "magnetic_order": "none"}, "notes_on_the_results": {"notes": ["By Löwdin's projections, In1's p orbital along the axis of Vzz holds 0.52 electrons, and the two across it 0.31 each on average; In2's p orbital along the axis of Vzz holds 0.52 electrons, and the two across it 0.32 each on average. These counts move charge from anions to cations, so they compare only between sites with like neighbours, and to about 0.03 electron. In our tests such counts followed large changes of a gradient, but not always those of about 10%.", "Where the asymmetry is near 1, Vzz's sign and axis say little.", "The remaining notes are on the crystal's structure and ground state.", "Its volume ends 7% smaller than in the measured structure from which it began. The calculation leaves out thermal and zero-point expansion."]}, "run_times": {"this_property": ["r²SCAN+rVV10 single point with electric field gradients (46 atoms, 96 k-points): 27 s on 16 vCPUs (AMD EPYC).", "r²SCAN+rVV10 single point (46 atoms, 96 k-points): 41 s on 16 vCPUs (AMD EPYC).", "Together these used 18 vCPU-minutes."]}}